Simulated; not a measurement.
{"material": "HfO2 with Gd on 6.25% of the cation sites and compensating vacancies on 1.56% of the O sites, as a (001) film at +2% biaxial strain", "series": ["Fluorite oxides with 2 Gd on cation sites and 1 anion vacancy, in a cell of 32 formula units, as a (001) film at +2% strain: the host changes", "HfO2 with 2 X on cation sites and 1 anion vacancy, in a cell of 32 formula units, as a (001) film at +2% strain: the element X changes", "HfO2 with 2 Gd on cation sites and 1 anion vacancy, in a cell of 32 formula units, as a (001) film: the strain changes", "HfO2 with 2n Gd on cation sites and n anion vacancies, in a cell of 32 formula units, as a (001) film at +2% strain: the number n changes"], "method": "Plane-wave PAW DFT in our DFT code, with static nuclei, in a neutral periodic cell of 32 formula units, Hf30Gd2O63. Structures were searched with the learned potential PET-MAD, which also proposed the steps, and relaxed on r²SCAN+rVV10's forces at the k-point (¼, ¼, ¼). Values in r²SCAN, PBEsol and LDA are each relaxed again in that functional, on its own lattice, and HSE06's are single points on the r²SCAN+rVV10 structures. Energies, gaps and charges are taken on four k-points that include Γ, after a search for lower electronic states, which also tries spin in the main method, and in the others if the gap is narrow. A gap is between the last filled and the first empty level there, a defect's included. The smooth cutoff is centred at 570 eV, or 510 eV in HSE06. The film is a bulk cell with no surfaces, whose plane is held at this strain from the same composition's stress-free polar phase (positive is tensile). It can stretch and shear out of that plane. The polar phase's long axis is a, its polar and spacer layers alternate along b, and its polar axis is c. Space groups are those of the pure oxides. Each phase was tested for a plateau by relaxing its atoms further, towards 0.001 eV/Å, and then its cell if they moved, and any fall of over 0.5 meV per formula unit was kept. The cations are in one fixed quasi-random arrangement. The 4f shell of Gd is held in the core. Coordinations are Hoppe's effective ones, with their weighted bond lengths. PET-MAD tried each compensating vacancy or guest anion on each site in turn, separately in each stress-free phase. The search for the tetragonal phase leans against forms in which Hf and Zr lose their eighth bond, and of two searches for a sevenfold phase, one that keeps it whole is preferred to one that half collapses. Each rival phase is clamped to the same plane, in the lowest of the orientations that fit it best. The polar phase has the film's named orientation, and is listed again in its own lowest one, which is the fair match for its rivals. Lattices are in the first one's axes. The orientations that are tried follow the pure phase's shape and symmetry, so with dopants or vacancies an untried one can lie lower. The other methods keep the main one's orientations, which needn't be their lowest, as the functionals differ in how far they favour a denser one. A phase that wasn't found may last in an orientation that fits less well. Two cells' levels are lined up by the mean electrostatic potential at their O atoms. There is no vibrational, surface or interface energy.", "known_errors": ["The checks against measurements give mean differences, for r²SCAN+rVV10 unless another method is named. Our marks were set beforehand. A value's is in brackets, and changes between compositions or stresses have to be within 50% of their size, with 80% going the right way.", "The polar phase's lattice constants, against measured ones of HfO2 with Ce, Y or Zr and of ZrO2: 0.6% off on 16 values (mark 1%). This met our marks.", "The HSE06 gap, against a film of Hf0.5Zr0.5O2: 6% too high on 1 value (mark 10%). This met our marks.", "The tetragonal phase's energy over the monoclinic's at 0 K, against the heats of that change in hot HfO2 and ZrO2: 28% too high on 2 values (mark 30%); the change is 98% off. This missed our marks.", "Whether the dopants with which one lab found a high remanent polarisation (Y, La, Sr, Ba, Nd, Sm and Er) favour polar over monoclinic HfO2, at 6.25%, more than those with a low one (Al, Ga, In, Mg, Co and Ni): 42 of 42 pairs go the right way. This met our marks. The order within either group wasn't tested.", "Which way HfO2's phases move with more Y, Sr, Ba, Mg or Ce, against experiment: 5 of 6 go the right way. This met our marks. The wrong one is Mg's.", "Other dopants weren't checked, nor the effects of vacancies or strain.", "VASP's r²SCAN+rVV10 differs by 6% on 23 energies (of 36 meV per formula unit on average).", "In undoped crystals, on 33 energies (of 47 meV per formula unit on average), the differences from the RPA are 6% for r²SCAN+rVV10, 33% for r²SCAN, 13% for PBEsol, 35% for LDA and 50% for HSE06.", "A doped cell's stress-free phases are searched twice, the second time harder. So a lower form may remain.", "Another quasi-random arrangement of the dopants changed 84 energies between phases by 24% on average, and 28 meV per formula unit at most."], "doubts": ["Some of these results are doubtful; see the notes after them."], "energy_over_the_polar_phase_meV_per_formula_unit": {"monoclinic (P2₁/c)": {"r²SCAN+rVV10": -62.1, "r²SCAN": -80.3, "PBEsol": -78.8, "LDA": -67.6, "HSE06": -82.1, "methods_agree_on_the_sign": "yes"}, "antipolar orthorhombic (Pbca)": {"r²SCAN+rVV10": -24.4, "r²SCAN": -18.9, "PBEsol": -20.0, "LDA": -22.0, "HSE06": -13.3, "methods_agree_on_the_sign": "yes"}, "tetragonal (P4₂/nmc)": {"r²SCAN+rVV10": 18.1, "r²SCAN": 6.2, "PBEsol": 10.5, "LDA": 21.4, "HSE06": 4.6, "methods_agree_on_the_sign": "yes"}, "best-oriented polar": {"r²SCAN+rVV10": -15.5, "r²SCAN": -15.5, "PBEsol": -14.3, "LDA": -14.3, "HSE06": -11.9, "methods_agree_on_the_sign": "yes"}}, "lowest_of_these": {"r²SCAN+rVV10": "monoclinic", "r²SCAN": "monoclinic", "PBEsol": "monoclinic", "LDA": "monoclinic", "HSE06": "monoclinic"}, "changes": {"from": "HfO2 with Gd on 6.25% of the cation sites and compensating vacancies on 1.56% of the O sites, as a (001) film at 0% biaxial strain", "the monoclinic (P2₁/c) phase's energy over that of the polar phase in the film's named orientation, in meV per formula unit": {"r²SCAN+rVV10": -42.0, "r²SCAN": -44.1, "PBEsol": -41.1, "LDA": -41.4, "HSE06": -39.7, "methods_agree_on_the_sign": "yes"}, "the antipolar orthorhombic (Pbca) phase's energy over that of the polar phase in the film's named orientation, in meV per formula unit": {"r²SCAN+rVV10": -8.9, "r²SCAN": -6.1, "PBEsol": -8.4, "LDA": -10.7, "HSE06": -1.7, "methods_agree_on_the_sign": "too close to tell"}, "the tetragonal (P4₂/nmc) phase's energy over that of the polar phase in the film's named orientation, in meV per formula unit": {"r²SCAN+rVV10": -21.9, "r²SCAN": -33.1, "PBEsol": -25.6, "LDA": -12.6, "HSE06": -31.2, "methods_agree_on_the_sign": "yes", "note": "In the other case the tetragonal cell has lost many of its eighth bonds."}, "the best-oriented polar phase's energy over that of the polar phase in the film's named orientation, in meV per formula unit": {"r²SCAN+rVV10": -15.5, "r²SCAN": -15.5, "PBEsol": -14.3, "LDA": -14.3, "HSE06": -11.9, "methods_agree_on_the_sign": "yes"}, "the polar phase's gap, in eV": {"r²SCAN+rVV10": 0.01, "r²SCAN": 0.03, "PBEsol": 0.01, "LDA": 0.0, "HSE06": 0.01, "methods_agree_on_the_sign": "too close to tell"}, "the polar phase's last filled and first empty levels, in eV": {"HSE06": [-0.04, -0.03]}}, "phases": {"polar orthorhombic (Pca2₁)": {"search": "PET-MAD relaxed 17 starts, of which 17 kept this phase, and r²SCAN+rVV10 refined 1.", "r²SCAN+rVV10": {"a_b_c_A": [5.356, 5.137, 5.018], "angles_deg": [89.7, 90.1, 90.0], "volume_per_cation_site_A3": 34.52, "by_element": {"Gd": {"coordination": 6.4, "bond_A": 2.308, "bader_charge_e": 2.2}, "Hf": {"coordination": 6.5, "bond_A": 2.14, "bader_charge_e": 2.73}, "O": {"coordination": 3.3, "bond_A": 2.145, "bader_charge_e": -1.37}}, "mean_anion_shifts_from_fluorite_A": {"tetragonal_along_a": 0.368, "polar_along_c": 0.253, "antipolar_along_c": 0.263}, "mean_stress_in_the_plane_GPa": 8.2, "rms_shift_from_the_pure_phase_A": 0.11}, "r²SCAN": {"a_b_c_A": [5.372, 5.15, 5.038], "angles_deg": [89.7, 90.1, 90.0]}, "PBEsol": {"a_b_c_A": [5.352, 5.137, 5.014], "angles_deg": [89.7, 90.0, 90.0]}, "LDA": {"a_b_c_A": [5.303, 5.095, 4.964], "angles_deg": [89.7, 90.0, 90.0]}, "gap_eV": {"r²SCAN+rVV10": 3.81, "r²SCAN": 3.91, "PBEsol": 3.41, "LDA": 3.36, "HSE06": 4.92}, "lowest_sites_found": [{"what": "anion vacancy", "bonded_sites": ["Gd", "Hf", "Hf"], "nearest_dopant_A": 2.1}]}, "monoclinic (P2₁/c)": {"search": "PET-MAD relaxed 18 starts, of which 18 kept this phase, and r²SCAN+rVV10 refined 2.", "r²SCAN+rVV10": {"a_b_c_A": [5.356, 5.137, 5.15], "angles_deg": [90.2, 99.5, 90.0], "volume_per_cation_site_A3": 34.94, "by_element": {"Gd": {"coordination": 6.8, "bond_A": 2.291, "bader_charge_e": 2.2}, "Hf": {"coordination": 6.6, "bond_A": 2.122, "bader_charge_e": 2.72}, "O": {"coordination": 3.4, "bond_A": 2.129, "bader_charge_e": -1.36}}, "mean_stress_in_the_plane_GPa": -0.2}, "r²SCAN": {"a_b_c_A": [5.372, 5.15, 5.164], "angles_deg": [90.2, 99.5, 90.0]}, "PBEsol": {"a_b_c_A": [5.352, 5.137, 5.151], "angles_deg": [90.2, 99.8, 90.0]}, "LDA": {"a_b_c_A": [5.303, 5.095, 5.107], "angles_deg": [90.2, 99.8, 90.0]}, "gap_eV": {"r²SCAN+rVV10": 4.29, "r²SCAN": 4.38, "PBEsol": 3.84, "LDA": 3.76, "HSE06": 5.42}, "last_filled_and_first_empty_levels'_shifts_from_the_polar_phase_eV": {"HSE06": [0.12, 0.62]}, "lowest_sites_found": [{"what": "anion vacancy", "bonded_sites": ["Hf", "Hf", "Hf"], "nearest_dopant_A": 3.6}]}, "antipolar orthorhombic (Pbca)": {"search": "PET-MAD relaxed 18 starts, of which 18 kept this phase, and r²SCAN+rVV10 refined 2.", "r²SCAN+rVV10": {"a_b_c_A": [5.356, 5.137, 4.951], "angles_deg": [89.6, 90.1, 90.0], "volume_per_cation_site_A3": 34.06, "by_element": {"Gd": {"coordination": 6.9, "bond_A": 2.331, "bader_charge_e": 2.21}, "Hf": {"coordination": 6.6, "bond_A": 2.14, "bader_charge_e": 2.73}, "O": {"coordination": 3.4, "bond_A": 2.145, "bader_charge_e": -1.37}}, "mean_stress_in_the_plane_GPa": 6.9}, "r²SCAN": {"a_b_c_A": [5.372, 5.15, 4.969], "angles_deg": [89.6, 90.1, 90.0]}, "PBEsol": {"a_b_c_A": [5.352, 5.137, 4.95], "angles_deg": [89.6, 90.1, 90.0]}, "LDA": {"a_b_c_A": [5.303, 5.095, 4.906], "angles_deg": [89.6, 90.1, 90.0]}, "gap_eV": {"r²SCAN+rVV10": 4.41, "r²SCAN": 4.48, "PBEsol": 3.91, "LDA": 3.85, "HSE06": 5.52}, "last_filled_and_first_empty_levels'_shifts_from_the_polar_phase_eV": {"HSE06": [-0.04, 0.56]}, "lowest_sites_found": [{"what": "anion vacancy", "bonded_sites": ["Hf", "Hf", "Hf", "Hf"], "nearest_dopant_A": 4.2}]}, "tetragonal (P4₂/nmc)": {"search": "PET-MAD relaxed 25 starts, of which 24 kept this phase, and r²SCAN+rVV10 refined 3.", "r²SCAN+rVV10": {"a_b_c_A": [5.356, 5.137, 5.076], "angles_deg": [91.3, 86.1, 90.0], "volume_per_cation_site_A3": 34.83, "by_element": {"Gd": {"coordination": 7.5, "bond_A": 2.359, "bader_charge_e": 2.23}, "Hf": {"coordination": 6.2, "bond_A": 2.117, "bader_charge_e": 2.73}, "O": {"coordination": 3.2, "bond_A": 2.126, "bader_charge_e": -1.37}}, "mean_stress_in_the_plane_GPa": 3.3, "rms_shift_from_the_pure_phase_A": 0.37, "share_of_Hf_and_Zr_with_eight_bonds_of_those_that_vacancies_allow": 0.11}, "r²SCAN": {"a_b_c_A": [5.372, 5.15, 5.096], "angles_deg": [91.4, 85.9, 90.0]}, "PBEsol": {"a_b_c_A": [5.352, 5.137, 5.078], "angles_deg": [91.4, 85.8, 90.0]}, "LDA": {"a_b_c_A": [5.303, 5.095, 5.027], "angles_deg": [91.3, 86.0, 90.0]}, "gap_eV": {"r²SCAN+rVV10": 4.88, "r²SCAN": 4.99, "PBEsol": 4.38, "LDA": 4.25, "HSE06": 6.04}, "last_filled_and_first_empty_levels'_shifts_from_the_polar_phase_eV": {"HSE06": [-0.01, 1.11]}, "lowest_sites_found": [{"what": "anion vacancy", "bonded_sites": ["Hf", "Hf", "Hf", "Hf"], "nearest_dopant_A": 4.2}]}, "non-polar orthorhombic (Pbcn)": {"search": "PET-MAD relaxed 2 starts, of which 0 kept this phase, and r²SCAN+rVV10 refined 1.", "not_found": "In r²SCAN+rVV10 it relaxed to a structure nearer to the polar phase. It ended 0.10 Å rms from the pure polar phase, with 0 atoms over 0.7 Å from its sites, and 7% of the way to another variant of it. That end lies at -10.6 meV per formula unit from the polar phase."}, "best-oriented polar": {"search": "PET-MAD relaxed 18 starts, of which 18 kept this phase, and r²SCAN+rVV10 refined 2.", "r²SCAN+rVV10": {"a_b_c_A": [5.356, 5.137, 4.981], "angles_deg": [89.7, 90.1, 90.0], "volume_per_cation_site_A3": 34.26, "by_element": {"Gd": {"coordination": 6.4, "bond_A": 2.303, "bader_charge_e": 2.2}, "Hf": {"coordination": 6.5, "bond_A": 2.135, "bader_charge_e": 2.73}, "O": {"coordination": 3.3, "bond_A": 2.141, "bader_charge_e": -1.37}}, "mean_stress_in_the_plane_GPa": 5.7}, "r²SCAN": {"a_b_c_A": [5.372, 5.15, 4.999], "angles_deg": [89.7, 90.1, 90.0]}, "PBEsol": {"a_b_c_A": [5.352, 5.137, 4.979], "angles_deg": [89.6, 90.1, 90.0]}, "LDA": {"a_b_c_A": [5.303, 5.095, 4.933], "angles_deg": [89.7, 90.1, 90.0]}, "gap_eV": {"r²SCAN+rVV10": 3.86, "r²SCAN": 3.95, "PBEsol": 3.47, "LDA": 3.42, "HSE06": 4.98}, "last_filled_and_first_empty_levels'_shifts_from_the_polar_phase_eV": {"HSE06": [-0.02, 0.04]}}}, "r²SCAN+rVV10_structure_of_the_polar_phase": {"cell_A": [[10.712, 0.0, 0.0], [0.0, 10.274, 0.0], [-0.009, 0.048, 10.036]], "fractional_positions": {"Gd": "0.0101 0.0038 0.0016; 0.2363 0.5104 0.2540", "Hf": "0.0145 0.0082 0.4997; 0.9808 0.2465 0.2527; 0.9806 0.2443 0.7515; 0.0138 0.5088 0.0001; 0.0164 0.5071 0.5034; 0.9848 0.7420 0.2497; 0.9834 0.7389 0.7487; 0.2322 0.0098 0.2554; 0.2329 0.0031 0.7447; 0.2601 0.2306 0.9794; 0.2643 0.2402 0.5021; 0.2346 0.5076 0.7522; 0.2670 0.7442 0.9999; 0.2668 0.7449 0.5026; 0.5162 0.0083 0.0015; 0.5179 0.0054 0.5029; 0.5015 0.2364 0.2573; 0.4855 0.2429 0.7506; 0.5145 0.5094 0.9958; 0.5130 0.5119 0.4956; 0.4854 0.7469 0.2496; 0.4844 0.7425 0.7504; 0.7398 0.0072 0.2498; 0.7339 0.0072 0.7518; 0.7642 0.2456 0.0014; 0.7665 0.2431 0.5022; 0.7330 0.5122 0.2502; 0.7318 0.5078 0.7472; 0.7668 0.7389 0.9958; 0.7671 0.7438 0.5001", "O": "0.1495 0.1526 0.1279; 0.1106 0.1436 0.3739; 0.1370 0.1388 0.6206; 0.1205 0.1494 0.8652; 0.0618 0.4059 0.1753; 0.1732 0.4018 0.4418; 0.0651 0.4103 0.6861; 0.1875 0.4106 0.9402; 0.1291 0.6559 0.1199; 0.1112 0.6450 0.3785; 0.1399 0.6402 0.6245; 0.1119 0.6362 0.8710; 0.0720 0.9105 0.1989; 0.1869 0.9141 0.4366; 0.0663 0.9061 0.6781; 0.1895 0.9028 0.9184; 0.3920 0.1419 0.1195; 0.3670 0.1127 0.3714; 0.3907 0.1113 0.6216; 0.3646 0.1001 0.8698; 0.4160 0.3561 0.4018; 0.3157 0.3392 0.6788; 0.4261 0.3448 0.9254; 0.3923 0.6158 0.1215; 0.3703 0.6225 0.3803; 0.3870 0.6061 0.6270; 0.3625 0.6104 0.8741; 0.3223 0.8533 0.1724; 0.4330 0.8489 0.4259; 0.3215 0.8420 0.6759; 0.4379 0.8417 0.9275; 0.6407 0.1417 0.1278; 0.6177 0.1403 0.3800; 0.6396 0.1421 0.6280; 0.6085 0.1424 0.8779; 0.5533 0.4069 0.1715; 0.6729 0.4030 0.4214; 0.5647 0.4055 0.6703; 0.6771 0.4069 0.9229; 0.6375 0.6414 0.1231; 0.6132 0.6433 0.3726; 0.6356 0.6409 0.6212; 0.6140 0.6426 0.8716; 0.5686 0.9138 0.1801; 0.6836 0.9072 0.4267; 0.5682 0.9076 0.6778; 0.6824 0.9103 0.9300; 0.8811 0.1198 0.1324; 0.8623 0.1079 0.3792; 0.8888 0.1092 0.6257; 0.8543 0.1166 0.8713; 0.8108 0.3486 0.1776; 0.9268 0.3450 0.4284; 0.8166 0.3446 0.6758; 0.9324 0.3410 0.9297; 0.8845 0.6090 0.1232; 0.8607 0.6087 0.3730; 0.8860 0.6085 0.6232; 0.8602 0.5984 0.8725; 0.8224 0.8469 0.1707; 0.9321 0.8416 0.4293; 0.8158 0.8424 0.6768; 0.9274 0.8254 0.9206"}}, "notes_on_the_results": {"doubts": ["The cell that is listed as tetragonal is so only on average. It has distorted with the cell's own period, and only 11% of the Hf and Zr that could have eight bonds keep them. An undistorted tetragonal phase would lie higher."]}, "run_times": ["one phase's search with PET-MAD, and its r²SCAN+rVV10 relaxations in our DFT code, 5 runs (95 atoms): 980 to 1,539 s each on 4 vCPUs (AMD EPYC).", "one phase's search with PET-MAD, and its r²SCAN+rVV10 relaxations in our DFT code, 5 runs (95 atoms): 1,012 to 1,769 s each on 8 vCPUs (AMD EPYC).", "tighter r²SCAN+rVV10 relaxations of the phases in our DFT code, 6 runs (95 atoms): 78 to 109 s each on 8 vCPUs (AMD EPYC, AMD EPYC 9755).", "one phase's r²SCAN+rVV10 relaxations in our DFT code as a clamped film, with starts and steps from PET-MAD, 6 runs (95 atoms): 259 to 799 s each on 8 vCPUs (AMD EPYC 9755, Intel Xeon).", "r²SCAN+rVV10 single points in our DFT code, with a search for lower electronic states and Bader charges (95 atoms): 2,911 s on 8 vCPUs (AMD EPYC 9755).", "the phases, bands and saddle relaxed again in r²SCAN, in our DFT code, with steps from PET-MAD (95 atoms): 2,868 s on 8 vCPUs (AMD EPYC 9755).", "tighter r²SCAN relaxations of the phases in our DFT code (95 atoms): 352 s on 8 vCPUs (AMD EPYC 9755).", "r²SCAN single points in our DFT code, with a search for lower electronic states (95 atoms): 845 s on 8 vCPUs (AMD EPYC 9755).", "the phases, bands and saddle relaxed again in PBEsol, in our DFT code, with steps from PET-MAD (95 atoms): 2,013 s on 8 vCPUs (AMD EPYC 9755).", "tighter PBEsol relaxations of the phases in our DFT code (95 atoms): 271 s on 8 vCPUs (AMD EPYC 9755).", "PBEsol single points in our DFT code, with a search for lower electronic states (95 atoms): 774 s on 8 vCPUs (AMD EPYC 9755).", "the phases, bands and saddle relaxed again in LDA, in our DFT code, with steps from PET-MAD (95 atoms): 2,823 s on 8 vCPUs (AMD EPYC 9755).", "tighter LDA relaxations of the phases in our DFT code (95 atoms): 236 s on 8 vCPUs (AMD EPYC 9755).", "LDA single points in our DFT code, with a search for lower electronic states (95 atoms): 625 s on 8 vCPUs (AMD EPYC 9755).", "HSE06 single points in our DFT code, with a search for lower electronic states, 3 runs (95 atoms): 19 to 90 s each on one H100."]}